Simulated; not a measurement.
{"formula": "MnP4O11", "space_group": "P2_1/c", "property": "electric field gradients and quadrupole couplings", "method": {"name": "r²SCAN+U (U = 1.7 eV on Mn)", "program": "dft", "known_error": "In our tests on 74 crystals, none a known magnet or with a U, 83 quadrupole couplings lay typically 10% from the measured ones, but small ones can be far off, and in four salts with nearly degenerate d orbitals Fe's Mössbauer splittings were mostly 1.6 to 3 times too large."}, "notes": ["The gradients are for atoms at rest. Vzz is the tensor's principal value of largest size. A coupling is the size of eQVzz/h, for the isotope's tabulated quadrupole moment Q (Stone, IAEA, INDC(NDS)-0833, 2021). A site's number counts its element's sites in the structure's order.", "The gradients are those of the magnetic state, whose order, uneven filling of the orbitals or slight distortion can give a site a gradient or an asymmetry that the structure's symmetry forbids. Where it makes a site's atoms differ, the largest is given. An NQR line leaves out the hyperfine field of that order, which would split it.", "The remaining notes are on the crystal's structure and ground state.", "In our tests on oxides of divalent Mn or Ni, the gap in r²SCAN with a U was mostly too narrow, by up to 1.8 eV.", "r²SCAN+U can choose the wrong magnetic order, or give one to a crystal that really has none."], "caution": "The crystal's structure or ground state is in some doubt; see the notes after the results.", "values": {"sites": {"Mn": {"Vzz_1e21_V_per_m2": 1.87, "asymmetry": 0.46, "Vzz_axis": "at 70° to its shortest bond (to O)", "isotope": "55Mn", "quadrupole_coupling_size_MHz": 14.9, "highest_NQR_line_MHz": 4.31}, "P1": {"Vzz_1e21_V_per_m2": -7.11, "asymmetry": 0.26}, "P2": {"Vzz_1e21_V_per_m2": -6.51, "asymmetry": 0.38}, "P3": {"Vzz_1e21_V_per_m2": -9.68, "asymmetry": 0.44}, "P4": {"Vzz_1e21_V_per_m2": -9.76, "asymmetry": 0.43}, "O1": {"Vzz_1e21_V_per_m2": 8.45, "asymmetry": 0.06, "isotope": "17O", "quadrupole_coupling_size_MHz": 5.23, "highest_NQR_line_MHz": 1.57}, "O2": {"Vzz_1e21_V_per_m2": 8.56, "asymmetry": 0.09, "isotope": "17O", "quadrupole_coupling_size_MHz": 5.3, "highest_NQR_line_MHz": 1.59}, "O3": {"Vzz_1e21_V_per_m2": 8.64, "asymmetry": 0.06, "isotope": "17O", "quadrupole_coupling_size_MHz": 5.35, "highest_NQR_line_MHz": 1.6}, "O4": {"Vzz_1e21_V_per_m2": 8.53, "asymmetry": 0.22, "isotope": "17O", "quadrupole_coupling_size_MHz": 5.28, "highest_NQR_line_MHz": 1.57}, "O5": {"Vzz_1e21_V_per_m2": 13.6, "asymmetry": 0.28, "isotope": "17O", "quadrupole_coupling_size_MHz": 8.44, "highest_NQR_line_MHz": 2.49}, "O6": {"Vzz_1e21_V_per_m2": 14.6, "asymmetry": 0.18, "isotope": "17O", "quadrupole_coupling_size_MHz": 9.01, "highest_NQR_line_MHz": 2.68}, "O7": {"Vzz_1e21_V_per_m2": 8.88, "asymmetry": 0.04, "isotope": "17O", "quadrupole_coupling_size_MHz": 5.5, "highest_NQR_line_MHz": 1.65}, "O8": {"Vzz_1e21_V_per_m2": 9.05, "asymmetry": 0.11, "isotope": "17O", "quadrupole_coupling_size_MHz": 5.6, "highest_NQR_line_MHz": 1.68}, "O9": {"Vzz_1e21_V_per_m2": 15.2, "asymmetry": 0.19, "isotope": "17O", "quadrupole_coupling_size_MHz": 9.42, "highest_NQR_line_MHz": 2.81}, "O10": {"Vzz_1e21_V_per_m2": 13.3, "asymmetry": 0.44, "isotope": "17O", "quadrupole_coupling_size_MHz": 8.22, "highest_NQR_line_MHz": 2.38}, "O11": {"Vzz_1e21_V_per_m2": 13.9, "asymmetry": 0.32, "isotope": "17O", "quadrupole_coupling_size_MHz": 8.61, "highest_NQR_line_MHz": 2.53}}}, "structure": {"cell": {"a": 5.497, "b": 22.481, "c": 7.554, "beta": 109.76}, "sites": [["Mn", "4e", 0.003, 0.1133, 0.3707], ["P", "4e", 0.312, 0.0721, 0.8178], ["P", "4e", 0.3346, 0.679, 0.5546], ["P", "4e", 0.4003, 0.6962, 0.9634], ["P", "4e", 0.4033, 0.0335, 0.2057], ["O", "4e", 0.0857, 0.0745, 0.6475], ["O", "4e", 0.1047, 0.656, 0.4088], ["O", "4e", 0.1927, 0.6835, 0.0402], ["O", "4e", 0.2253, 0.0427, 0.3106], ["O", "4e", 0.2384, 0.0458, 0.9841], ["O", "4e", 0.2717, 0.6956, 0.7348], ["O", "4e", 0.3432, 0.5629, 0.2504], ["O", "4e", 0.3545, 0.1633, 0.4829], ["O", "4e", 0.4236, 0.1362, 0.8844], ["O", "4e", 0.4439, 0.5383, 0.6943], ["O", "4e", 0.4706, 0.7335, 0.4979]], "relaxed_in": "r²SCAN+U (U = 1.7 eV on Mn)", "starting_structure": "a calculated one from the Materials Project"}, "ground_state": {"method": "r²SCAN+U", "program": "dft", "energy_above_hull_meV_per_atom": 0, "magnetic_order": "ferromagnetic", "kind_of_order_is_decided_in_this_method": false}, "notes_on_the_results": {"notes": ["By Löwdin's projections, Mn's d orbitals hold 5.17 electrons, and dxy + dx²−y² − (dxz + dyz)/2 − dz² is +0.01, with z along the axis of Vzz. These counts move charge from anions to cations, so they compare only between sites with like neighbours, and to about 0.03 electron. A positive imbalance makes Vzz more positive, but uneven p orbitals, which aren't counted, often outweigh it.", "The remaining notes are on the crystal's structure and ground state.", "The magnetic order is undecided, since the lowest states are too close to rank with confidence.", "The gap depends on the order: in r²SCAN+U and on the same k-points, another state, with opposed spins and no net moment, has a gap that is 0.10 eV wider."]}, "run_times": {"this_property": ["r²SCAN+U single point with electric field gradients (64 atoms, 48 k-points, spin-polarised): 2.0 min on 16 vCPUs (AMD EPYC).", "r²SCAN+U single point (64 atoms, 48 k-points, spin-polarised): 3.0 min on 16 vCPUs (AMD EPYC).", "Together these used 80 vCPU-minutes."]}}